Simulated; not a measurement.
{"formula": "Rb2Mg3Br8", "space_group": "C2/m", "property": "Bader charges", "method": {"name": "r²SCAN+rVV10, with Bader's analysis of the density", "program": "our DFT code", "known_error": "In our tests on over 100 crystals, our DFT code's and VASP's mean charges of an element differed by 0.01 e in the median, and by about 0.3 e at most, in perchlorates, where our DFT code's match a calculation with all the electrons."}, "notes": ["A Bader charge is not an oxidation state: in a salt it's usually smaller, and in an alloy it also counts how the atoms share the space.", "Our own script averages the atoms' charges, and gives any maximum of the density on a bond between two like atoms of a non-metal or metalloid to those atoms.", "The remaining notes are on the crystal's structure and ground state.", "The gap of a halide in r²SCAN+rVV10 is typically 25 to 35% too narrow, by our tests."], "structure": {"cell": {"a": 16.316, "b": 7.903, "c": 6.853, "beta": 107.03}, "sites": [["Rb", "4i", 0.2598, 0, 0.8306], ["Mg", "2a", 0, 0, 0], ["Mg", "4h", 0, 0.2608, 0.5], ["Br", "4i", 0.0954, 0, 0.3964], ["Br", "4i", 0.3962, 0, 0.5538], ["Br", "8j", 0.0925, 0.2362, 0.8896]], "relaxed_in": "r²SCAN+rVV10", "starting_structure": "a calculated one from the Alexandria database"}, "values": {"mean_charges_e": {"Rb": 0.86, "Mg": 1.72, "Br": -0.86}, "mean_basin_volumes_Å3": {"Rb": 28.4, "Mg": 6.0, "Br": 39.9}}, "ground_state": {"method": "r²SCAN+rVV10", "program": "our DFT code", "energy_above_hull_meV_per_atom": 37, "magnetic_order": "none"}, "notes_on_the_results": {"notes": ["The basins leave out 7% of the cell, where the density is under 0.001 electrons per bohr³."]}, "run_times": {"this_property": ["Our DFT code, r²SCAN+rVV10 single point with Bader charges (13 atoms, 120 k-points): 16 s on 16 vCPUs (Intel Xeon)."]}}